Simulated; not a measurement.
{"fragment": "CCC", "formula": "C3", "face": "IrSi(011)", "about": "Part of a survey of atoms and small clusters of C, B, Si and P, some with N or O, which a precursor or co-reactant might leave in the thermal atomic layer deposition of IrSi on itself. The slab was cut from the crystal at rev-vdW-DF2's lattice (a = 5.556, b = 3.295, c = 6.265 Å), and is 7.4 Å thick, with its lowest 50% of atoms held and Si outermost. In rev-vdW-DF2 it had the lowest surface energy, by only 1 to 3%, of 38 endings of 9 low-index faces that aren't polar, each in its smallest cell, at chemical potentials midway between those of the film's equilibria with its two neighbouring solids. In rev-vdW-DF2's tests of this slab with Cl, CO and an adatom, a finer k-mesh than the energies' moved an energy of adsorption by up to 0.03 eV (1.6%), and more held layers by 0.07 eV (4.1%), where the percentages are of those energies' mean size.", "method": "Plane-wave PAW DFT. rev-vdW-DF2 made the structures and vibrations, from starts that learned potentials proposed, and r²SCAN+rVV10, optB88-vdW and RPBE are single points on those structures. optB88-vdW is close kin to rev-vdW-DF2, so their agreement shows little, and RPBE has no dispersion, so it binds large fragments too weakly. A star marks what is adsorbed. Each fragment is alone in its cell on a clean face, where a film that grows is crowded and rough. Energies are electronic, with no zero-point energy unless they say so. The slab is Ir48Si48, with its lowest 48 atoms held, in a cell of 1.57 nm² by 22.5 Å, with a dipole correction. Its k-mesh is 2×2 shifted for structures and 2×2 shifted for energies, which are extrapolated from a Gaussian smearing of 0.2 eV. Each energy had a search for lower electronic states. rev-vdW-DF2's also tested for a magnet, and the other methods have spin only where it found one. Free molecules and solids were relaxed in rev-vdW-DF2 too, in cells and meshes of their own, and each method has one cutoff for them and the slab. Atoms count as bonded within 1.22 times the sum of their covalent radii plus 0.1 Å, and hollows of different stacking aren't told apart. Wavenumbers are with the slab held still, so by the reduced mass the stretch of a bond to one of its atoms is too low, by up to about half where that atom is much the lighter.", "search": "The learned potential PET-MAD relaxed 112 starts, which were made by docking it at random sites. It then tried 64 changes to the lowest. Another learned potential relaxed 144 more starts. DFT relaxed 2 of the proposed structures.", "known_errors": ["Against 9 binding energies of H, O and small molecules on Ru, Rh and Ir, derived from measurements, the mean absolute error was 0.33 eV (29% of the mean size) in rev-vdW-DF2, 0.49 (43%) in r²SCAN+rVV10, 0.33 (29%) in optB88-vdW and 0.29 (25%) in RPBE. In rev-vdW-DF2, all of them were too strong. RPBE's error is mostly that of NH₃ and two alkanes, which it binds too weakly or not at all. In rev-vdW-DF2, 7 differences between them of over 0.2 eV (0.61 on average) were 25% off, and 100% had the right sign. So rev-vdW-DF2 missed our pass mark (0.2 eV and 25%, with differences under 50% off and 85% right in sign). Trends between faces are barely tested. No measured case had a halogen, a precursor or a large ligand, or was on Mo or a compound.", "No measured case had B, Si, P, a bare cluster or a C–C scission, and the error in an energy of formation grows with each atom.", "A random 75 early fragments were searched again, about three times as hard and from another seed. In rev-vdW-DF2 that found a state over 0.1 eV lower (3% of a mean formation energy) in 6 of them, by at most 0.8 eV. The larger ones among them had had about 50 to 65 starts on PET-MAD, where later ones have 112."], "first_starts_that_became_something_else_on_PET-MAD": {"cyclo[CCC]*": 2}, "formation_energy_eV": {"reaction": "3 CH4(g) → CCC* + 6 H2(g)", "rev-vdW-DF2": 6.32, "r²SCAN+rVV10": 6.83, "optB88-vdW": 6.38, "RPBE": 7.22, "range": "0.90 eV, 13% of their mean size (0.51 eV without RPBE)", "signs": "agree"}, "formation_energy_per_atom_eV": {"rev-vdW-DF2": 2.11, "r²SCAN+rVV10": 2.28, "optB88-vdW": 2.13, "RPBE": 2.41}, "in_rev-vdW-DF2": {"bonded": "C to 2 Ir and 1 Si; C to 1 Ir; C to 1 Ir and 1 Si", "bonds_to_the_slab_Å": {"C1–Si(s)": [1.88], "C1–Ir(s)": [2.17, 2.26], "C2–Ir(s)": [2.28], "C3–Si(s)": [1.86], "C3–Ir(s)": [2.16]}, "own_bonds_Å": {"C1–C2": 1.36, "C2–C3": 1.33}, "bader_charge_e": -1.76, "bader_charges_e": {"C1": -0.79, "C2": -0.27, "C3": -0.71}, "work_function_eV": {"clean": 4.95, "with_it": 5.05}, "d_band_centre_of_the_bonded_atoms_when_clean_eV": -2.1, "largest_move_of_a_slab_atom_Å": 0.35, "wavenumbers_cm-1": "285 326 361 422 457 476 547 1144 1619", "structure_Å": "C1 0.00 0.00 0.87; C2 1.33 -0.07 1.12; C3 2.59 -0.48 1.05; Ir(s) -0.64 -1.14 -0.86; Ir(s) 1.01 1.39 -0.60; Si(s) -1.40 1.12 0.32; Ir(s) 3.59 0.35 -0.68; Si(s) 3.35 -1.97 0.25"}, "run_times": ["a search for a fragment's poses with the learned potential PET-MAD (99 atoms): 389 s on 16 vCPUs (Intel Xeon).", "relaxations with a learned potential, and not DFT (99 atoms): 15 s on one shared H100.", "rev-vdW-DF2 relaxation of a slab, 3 runs (96 to 99 atoms): 55 to 396 s each on 16 vCPUs (AMD EPYC, Intel Xeon).", "rev-vdW-DF2 single point on a slab, with a search for lower electronic states, 3 runs (96 to 99 atoms): 24 to 817 s each on 16 vCPUs (AMD EPYC, Intel Xeon).", "r²SCAN+rVV10 single point on a slab, with a search for lower electronic states, 2 runs (96 to 99 atoms): 125 to 126 s each on 16 vCPUs (AMD EPYC).", "optB88-vdW single point on a slab, with a search for lower electronic states, 2 runs (96 to 99 atoms): 24 to 120 s each on 16 vCPUs (AMD EPYC, Intel Xeon).", "RPBE single point on a slab, with a search for lower electronic states, 2 runs (96 to 99 atoms): 22 to 36 s each on 16 vCPUs (AMD EPYC).", "rev-vdW-DF2 force constants of an adsorbate by finite differences in the DFT code (99 atoms): 1,165 s on 16 vCPUs (Intel Xeon)."]}